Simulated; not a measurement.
{"formula": "Sr", "space_group": "Fm-3m", "property": "sound speeds, the Debye temperature, and rough estimates of the thermal conductivity", "method": {"name": "Christoffel's equation for sound, starting from the crystal as relaxed in revPBE", "program": "dft", "run_in": "revPBE", "by_quantity": ["Debye temperature, longitudinal speed of sound, transverse speed of sound: revPBE, from the elastic constants"], "in_general": "The elastic constants, from strained cells in the ground state's own method, give the speeds and the Debye temperature. Cahill's model gives the conductivity of a glass, and Slack's formula a rough one for the crystal, with no scattering calculated and the anharmonicity guessed from Poisson's ratio. In our test on 51 measured crystals, with r²SCAN's elastic constants, Slack's was typically off by a factor of 2.6, either way. The ground state's own program gives the stresses. Our own scripts fit the elastic constants to them, and apply the published formulas."}, "structure": {"cell": {"a": 6.126}, "sites": [["Sr", "4a", 0, 0, 0]], "relaxed_in": "revPBE", "starting_structure": "a measured one from the Crystallography Open Database"}, "values": {"longitudinal_sound_speed_of_a_polycrystal_in_km/s": 2.64, "shear_sound_speed_of_a_polycrystal_in_km/s": 1.45, "Debye_mean_of_the_sound_speeds_in_km/s": 1.57, "highest_sound_speed_in_any_direction_in_km/s": 2.99, "lowest_sound_speed_in_any_direction_in_km/s": 0.97, "acoustic_impedance_of_a_polycrystal_in_MRayl": 6.7, "Debye_temperature_from_the_elastic_constants_in_K": 121, "least_lattice_thermal_conductivity_at_300_K_by_Cahill's_model_in_W/(m_K)": 0.2, "lattice_thermal_conductivity_at_300_K_by_Slack's_formula_in_W/(m_K)": null}, "notes_on_the_results": {"notes": ["Sound, from the elastic constants by the DFT code's revPBE: in a polycrystal 2.64 km/s lengthwise and 1.45 in shear, from a bulk modulus of 10.5 GPa, a shear modulus of 5.3 GPa and a density of 2.53 g/cm³. Its acoustic impedance is 6.7 MRayl.", "The three waves' speeds in km/s are 2.32, 1.89 and 1.89 along a. Over all directions they range from 0.97 to 2.99.", "Debye temperature: 121 K, from a mean speed of 1.57 km/s, which is over the single crystal's directions and weights the slowest waves most.", "Cahill's model gives 0.20 W/(m K) at 300 K for the conductivity that its lattice would have as a glass, which is roughly the least that it could have.", "In revPBE it is a metal, whose electrons carry and scatter heat, so Slack's estimate is left out."]}, "run_times": {"this_calculation": ["revPBE relaxation in a fixed cell for the elastic constants, 2 runs (1 atom, 19×19×19 k-mesh, spin-polarised, 1 step): 13 to 18 s each on 16 vCPUs.", "revPBE relaxation in a fixed cell for the elastic constants (1 atom, 19×19×19 k-mesh, spin-polarised, 1 step): 12 s on 4 vCPUs (Intel Xeon).", "Together these used 9.1 vCPU-minutes."]}}